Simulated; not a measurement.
{"formula": "Y6P2Te3S", "space_group": "C2/m", "property": "electric field gradients and quadrupole couplings", "method": {"name": "r²SCAN+rVV10", "program": "dft", "known_error": "In our tests on 74 crystals, 83 quadrupole couplings of various elements lay typically 10% from the measured ones, and within 25% four times in five, though small ones can be far off."}, "notes": ["The gradients are for atoms at rest. Vzz is the tensor's principal value of largest size. A coupling is the size of eQVzz/h, for the isotope's tabulated quadrupole moment Q (Stone, IAEA, INDC(NDS)-0833, 2021). A site's number counts its element's sites in the structure's order.", "Spin–orbit coupling is left out, which can move the gradients at and beside Te. In our tests it moved some heavy elements' by next to nothing, and Bi's in Bi₂Se₃ by over half."], "caution": "Some of these results are doubtful; see the notes after them.", "structure": {"cell": {"a": 18.321, "b": 4.094, "c": 8.439, "beta": 105.83}, "sites": [["Y", "4i", 0.1589, 0, 0.608], ["Y", "4i", 0.1758, 0, 0.0608], ["Y", "4i", 0.4895, 0, 0.2711], ["P", "4i", 0.3334, 0, 0.1676], ["Te", "2a", 0, 0, 0], ["Te", "4i", 0.3345, 0, 0.6661], ["S", "2c", 0, 0, 0.5]], "relaxed_in": "r²SCAN+rVV10", "starting_structure": "a calculated one from the Alexandria database"}, "values": {"sites": {"Y1": {"Vzz_1e21_V_per_m2": 3.58, "asymmetry": 0.17}, "Y2": {"Vzz_1e21_V_per_m2": 0.59, "asymmetry": 0.35}, "Y3": {"Vzz_1e21_V_per_m2": -3.3, "asymmetry": 0.01}, "P": {"Vzz_1e21_V_per_m2": -0.16, "asymmetry": 0.64}, "Te1": {"Vzz_1e21_V_per_m2": 6.46, "asymmetry": 0.01}, "Te2": {"Vzz_1e21_V_per_m2": 5.96, "asymmetry": 0.05}, "S": {"Vzz_1e21_V_per_m2": 0.42, "asymmetry": 0.77, "Vzz_axis": "along b", "isotope": "33S", "quadrupole_coupling_size_MHz": 0.707, "highest_NQR_line_MHz": 0.387}}}, "ground_state": {"method": "r²SCAN+rVV10", "program": "dft", "energy_above_hull_meV_per_atom": 18, "magnetic_order": "none"}, "notes_on_the_results": {"notes": ["By Löwdin's projections, S's p orbital along the axis of Vzz holds 1.56 electrons, and the two across it 1.58 each on average. These counts move charge from anions to cations, so they compare only between sites with like neighbours, and to about 0.03 electron. In our tests an imbalance of under 0.2 electron followed the gradient poorly.", "At Y1, Y2, Y3, P, Te1 and Te2, a coarser mesh of k-points may change the gradient by up to a quarter, or by 0.04 × 10²¹ V/m² where it is small."]}, "run_times": {"this_property": ["r²SCAN+rVV10 single point with electric field gradients, 2 runs (12 atoms): 15 s (288 k-points) and 21 s (648 k-points) on 16 vCPUs (AMD EPYC).", "r²SCAN+rVV10 single point (12 atoms, 288 k-points): 18 s on 16 vCPUs (AMD EPYC).", "Together these used 14 vCPU-minutes."]}}